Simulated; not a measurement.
{"formula": "AgScF5", "space_group": "Immm", "property": "infrared spectrum", "method": {"name": "r²SCAN, from the harmonic vibrations at Γ and the Born charges, with those charges from Berry phases, and with the electronic permittivity in HSE06", "program": "dft", "known_error": "In our tests of r²SCAN on 200 measured infrared and Raman lines of 41 crystals, half of the frequencies were within 1.6% and nine in ten within 7%, soft ones worst, but no intensity was compared with a measurement; none of those tests was on a magnet."}, "notes": ["In our tests HSE06's electronic permittivity was 5% below the measured one in MnO, and 7 to 25% below PBEsol+U's in four oxides.", "By symmetry, the optical modes are 2Ag + B1g + B2g + 2B3g, seen in Raman spectra alone; and 4B1u + 4B2u + 4B3u, seen in infrared spectra alone.", "Only a few kinds of bond are examined in naming a mode's motion, so it may also stretch others.", "The magnetic order has less symmetry than the atoms, and the modes are averaged over its domains, so any splitting that it causes is left out.", "The lines are at their harmonic, transverse frequencies, and a negative one is imaginary. Stability away from Γ wasn't calculated. Intensities are areas, averaged over directions and for a mole of the formula as it's written. A relative one has the largest as 100, and is null where symmetry forbids the line. Brackets give the direction of the field that is absorbed. Only the main shares of the kinetic energy are given.", "The remaining notes are on the crystal's structure and ground state.", "r²SCAN can choose the wrong magnetic order, or give one to a crystal that really has none."], "caution": "The crystal's structure or ground state is in some doubt; see the notes after the results.", "structure": {"cell": {"a": 3.98, "b": 6.66, "c": 8.072}, "sites": [["Ag", "2a", 0, 0, 0], ["Sc", "2c", 0.5, 0.5, 0], ["F", "2d", 0.5, 0, 0.5], ["F", "4h", 0, 0.3018, 0.5], ["F", "4i", 0, 0, 0.2506]], "relaxed_in": "r²SCAN", "starting_structure": "a calculated one from the Alexandria database"}, "values": {"infrared_active_lines": 12, "strongest_line_cm-1": null, "as_calculated_for_the_unstable_structure": {"strongest_line_cm-1": 502, "its_intensity_km_per_mol": 1099, "total_intensity_km_per_mol": 3240, "highest_polar_longitudinal_frequency_cm-1": 685, "lines": [{"frequency_cm-1": -123, "symmetry": "B1g", "relative_intensity": null, "raman_active": true, "kinetic_energy": "F 100%", "motion": "stretches Ag–F"}, {"frequency_cm-1": -37, "symmetry": "B3g", "relative_intensity": null, "raman_active": true, "kinetic_energy": "F 100%"}, {"frequency_cm-1": 73, "symmetry": "B2u (∥ b)", "relative_intensity": 9, "raman_active": false, "kinetic_energy": "F 69%, Ag 29%"}, {"frequency_cm-1": 126, "symmetry": "B3u (∥ a)", "relative_intensity": 0, "raman_active": false, "kinetic_energy": "Ag 45%, Sc 36%, F 20%"}, {"frequency_cm-1": 130, "symmetry": "B2g", "relative_intensity": null, "raman_active": true, "kinetic_energy": "F 100%"}, {"frequency_cm-1": 139, "symmetry": "B1u (∥ c)", "relative_intensity": 0, "raman_active": false, "kinetic_energy": "F 99%"}, {"frequency_cm-1": 142, "symmetry": "B2u (∥ b)", "relative_intensity": 6, "raman_active": false, "kinetic_energy": "F 82%, Ag 18%"}, {"frequency_cm-1": 165, "symmetry": "B3u (∥ a)", "relative_intensity": 4, "raman_active": false, "kinetic_energy": "F 83%, Sc 16%"}, {"frequency_cm-1": 184, "symmetry": "B1u (∥ c)", "relative_intensity": 12, "raman_active": false, "kinetic_energy": "F 78%, Ag 18%"}, {"frequency_cm-1": 208, "symmetry": "B3g", "relative_intensity": null, "raman_active": true, "kinetic_energy": "F 100%"}, {"frequency_cm-1": 223, "symmetry": "B2u (∥ b)", "relative_intensity": 0, "raman_active": false, "kinetic_energy": "F 64%, Sc 28%"}, {"frequency_cm-1": 228, "symmetry": "B3u (∥ a)", "relative_intensity": 28, "raman_active": false, "kinetic_energy": "F 81%", "motion": "stretches Ag–F"}, {"frequency_cm-1": 316, "symmetry": "B1u (∥ c)", "relative_intensity": 16, "raman_active": false, "kinetic_energy": "Sc 72%, Ag 27%"}, {"frequency_cm-1": 410, "symmetry": "B2u (∥ b)", "relative_intensity": 69, "raman_active": false, "kinetic_energy": "Sc 51%, F 48%", "motion": "stretches Sc–F"}, {"frequency_cm-1": 439, "symmetry": "Ag", "relative_intensity": null, "raman_active": true, "kinetic_energy": "F 100%", "motion": "stretches Sc–F and Ag–F"}, {"frequency_cm-1": 502, "symmetry": "B1u (∥ c)", "relative_intensity": 100, "raman_active": false, "kinetic_energy": "F 84%", "motion": "stretches Ag–F and Sc–F"}, {"frequency_cm-1": 537, "symmetry": "B3u (∥ a)", "relative_intensity": 50, "raman_active": false, "kinetic_energy": "F 78%, Sc 22%", "motion": "stretches Sc–F"}, {"frequency_cm-1": 574, "symmetry": "Ag", "relative_intensity": null, "raman_active": true, "kinetic_energy": "F 100%", "motion": "stretches Ag–F and Sc–F"}]}}, "ground_state": {"method": "r²SCAN", "program": "dft", "energy_above_hull_meV_per_atom": 66, "magnetic_order": "antiferromagnetic"}, "notes_on_the_results": {"notes": ["No line or strength counts as a value, since the structure is unstable.", "The Born charges, as means over directions and each element's atoms, are 2.38 for Ag, 4.22 for Sc and −1.32 for F. A line's dipole needn't follow from the mean Born charges, since their principal values run from 1.83 to 2.89 for Ag and from −2.80 to −0.54 for F.", "An imaginary frequency means that in r²SCAN the crystal would distort along that vibration. Moving the atoms along the vibration at 123i cm⁻¹ would lower the space group to C2/m.", "The remaining notes are on the crystal's structure and ground state.", "Without a U, the gap in r²SCAN of a compound with moments on an open d shell can be several times too narrow."]}, "run_times": {"this_property": ["r²SCAN finite-difference Γ-point phonons with their ground state (14 atoms, 120 k-points, spin-polarised): 7.3 min on 16 vCPUs (Intel Xeon).", "r²SCAN single point with Berry-phase polarisation, 14 runs (14 atoms, 7×7×7 k-mesh, spin-polarised): 16 s to 1.7 min each on 16 vCPUs, summing to 13 min.", "HSE06 single point (14 atoms, 45 k-points, spin-polarised): 39 s on 16 vCPUs (Intel Xeon).", "HSE06 DFPT permittivity and Born charges with their ground state (14 atoms, 45 k-points, further k-points of its own for the field's response, spin-polarised): 7.7 min on 32 vCPUs (Intel Xeon).", "Together these used 9.6 vCPU-hours."]}}